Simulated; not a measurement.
{"formula": "BaRuO5", "space_group": "R-3c", "property": "band gap under pressure", "method": {"name": "r²SCAN, from cells of slightly less and more volume with the shape and atoms relaxed, at 0 K", "program": "dft", "known_error": "In our tests of r²SCAN on nine mostly stiff crystals without moments, the gap's dE/d ln V was on average 1.0 eV from the measured one and its dE/dP 7 meV per GPa, though a soft crystal's error per GPa can be many times that."}, "notes": ["The remaining notes are on the crystal's structure and ground state.", "The gap in r²SCAN is typically 20 to 30% too narrow, by our tests."], "structure": {"cell": {"a": 9.617, "c": 26.03}, "sites": [["Ba", "6b", 0, 0, 0], ["Ba", "12c", 0, 0, 0.1633], ["Ru", "18e", 0.355, 0, 0.25], ["O", "18e", 0.1723, 0, 0.25], ["O", "36f", 0.0036, 0.4444, 0.3092], ["O", "36f", 0.0843, 0.2016, 0.9173]], "relaxed_in": "r²SCAN", "starting_structure": "a calculated one from the Materials Project"}, "values": {"gap_slope_with_pressure_meV_per_GPa": -56.2, "gap_slope_with_log_volume_eV": 2.01, "least_direct_gap_slope_with_log_volume_eV": 1.98, "hydrostatic_bulk_modulus_GPa": 35.8}, "ground_state": {"method": "r²SCAN", "program": "dft", "energy_above_hull_meV_per_atom": 126, "band_gap_eV": 1.2, "magnetic_order": "none"}, "notes_on_the_results": {"notes": ["With 2% less and more volume (steps of 0.02 in ln V), and the shape and atoms relaxed, the pressure changes by +0.76 and −0.67 GPa, which is a bulk modulus of 35.8 GPa. Each 1% of volume changes a by 0.35% and c by 0.30%.", "The r²SCAN gap changes by −40 meV when squeezed and by +40 meV when stretched, so dE/d ln V is 2.01 eV and dE/dP is −56.2 meV per GPa.", "The least direct gap changes by −40 meV when squeezed and by +39 meV when stretched, so its dE/d ln V is 1.98 eV and its dE/dP is −55.3 meV per GPa."]}, "run_times": {"this_property": ["r²SCAN relaxation in a fixed cell, 5 runs (42 atoms, 4×4×4 k-mesh): from 27 s (3 steps) to 47 s (6 steps) on 16 vCPUs (AMD EPYC), summing to 3.1 min.", "r²SCAN single point with band energies, 3 runs (42 atoms, 16 k-points, bands at 25 k-points): 16 to 18 s each on 16 vCPUs (AMD EPYC), summing to 51 s.", "Together these used 63 vCPU-minutes."]}}